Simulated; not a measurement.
{"defect": "a vacancy of O", "place": "7.3 Å from the electrode's outer plane at interface 2, in the monoclinic HfO₂", "stack": "monoclinic HfO₂(010) between Mo(110) electrodes with 5.6 more O per nm²", "series": ["A vacancy of O (3-fold in the interior), in a stack of monoclinic HfO₂(010) between Mo(110) electrodes with 5.6 more O per nm², by its depth"], "model": "The clean cell has 255 atoms and an area of 107 Å², with sides of 10.6 and 10.2 Å. It repeats the electrode and the oxide with no vacuum, so it's a shorted capacitor with two interfaces, whose outer planes of metal are 21.5 Å apart. The electrode is 5 atomic planes of bcc Mo(110). It's strained by +2.5% and −1.0% in the plane, to fit the oxide, which has r²SCAN's lattice. The oxide has 6 O atoms beyond its formula for each interface. From interface 1 to 2, its planes of 8 cations have 14, 16, 16, 16, 16, 16, 16 and 14 O atoms before, between and after them. The learned potential PET-MAD annealed its faces from 2200 K, with springs that kept the electrode whole and the layers from mixing. r²SCAN took the lowest of 3 such stacks, tried 14 local disturbances on it (none of the last round lowered it by over 0.06 eV), and relaxed its atoms and period. It is one model, and a real interface has many structures.", "method": "Plane-wave PAW DFT, with waves that fade out about a cutoff of 510 eV and end at 561, a shifted 2×2×1 k-mesh and 0.2 eV of Gaussian smearing, extrapolated to none. The meta-GGA r²SCAN and the screened hybrid HSE06 each relaxed all the atoms, and the meta-GGA LAK is a single point on r²SCAN's structures. Each functional's last run had a search for lower electronic states, and a free spin unless a note says otherwise. A hybrid gives the oxide the widest gap of these, and is the least suited to the metal. The learned potential PET-MAD relaxed 9 starts at this site. r²SCAN relaxed 1 of the resulting forms and the unrelaxed site, and then the lowest with its ions moved as for a higher and a lower charge. HSE06 began from r²SCAN's lowest, from any near rival of another charge, from the unrelaxed site, and with those moves if a level lay near the Fermi level. Before r²SCAN's lowest form was chosen, another learned potential relaxed 64 distortions of the best so far, which gave no new form to try. The lattice is the clean stack's. Every formation energy includes r²SCAN's step to a 4×4×1 mesh, which is −0.00 eV. The oxide's band edges are its bulk's in the same functional, lined up by the potential at its inner atoms. The cell is neutral, so any charge on the defect comes from the electrodes, whose Fermi level sets it. Every value is for this cell's 9.4 × 10¹³ defects per cm², with no correction to a lone defect. Inside the oxide that density favours smaller charges, lowers a positive defect's levels and raises a negative one's. No value has vibrations or temperature.", "known_errors": "Against 10 measured barriers for electrons, in stacks with stoichiometric interfaces, HSE06 was 1.34 eV off on average (42% of their size), mostly too low. That failed our check, as it did no better between like cases than predicting no change. Against 8 measured barriers for electrons, in stacks with oxidised interfaces, HSE06 was 0.80 eV off on average (25% of their size), mostly too low. That failed our check, as it did no better between like cases than predicting no change. A defect's shift of the barrier had the measured sign in 9 of 9 cases in HSE06, as a median over sites, though 7 of those medians were under 0.1 eV. No formation energy or size of a shift was checked. Where this model's barriers differ from a real gate's, a defect inside the oxide can take another charge there, and its energy differs by about its charge times that. In r²SCAN, doubling the cell's area (at one k-point) lowered the formation energies of charged defects inside the oxide by 0.07 to 0.21 eV in HfO₂ (four cases, averaging 3.5% of their mean size) and by 0.4 to 0.5 eV in SiO₂ (three, 23%). It moved two in amorphous Al₂O₃ by −0.1 and +0.7 eV, the second of which had rebuilt the small cell's glass, and two at an interface by up to 0.06 eV. A harder search, from other random starts, agreed within 0.02 eV in 22 of 23 sampled cases, and lowered one O vacancy in a glass by 1.4 eV (23%). Both used only PET-MAD. Further starts from another learned potential lowered 5 of 50 cases by over 0.1 eV, by a median of 0.4 eV (19%) and up to 4.8, and the method says whether this case had those. No search annealed, so a lower form can still be missed, above all in a glass.", "notes": ["In HSE06 charge +1 is only 0.07 eV higher.", "In LAK charge +1 is only 0.09 eV higher.", "In r²SCAN charge +1 is only 0.04 eV higher, and may well be the lower for a lone defect."], "conventions": "A formation energy exchanges atoms with O₂ molecules. Edges and peaks count from the Fermi level, and the near atoms' places from the defect, with z rising through the oxide from interface 1 to 2. The barrier runs from the Fermi level to the oxide's conduction edge, and HSE06's is for its own relaxed stack. The bands' shift fades towards a far electrode because the two are shorted. A peak is one in the density of Kohn–Sham states on the oxide's atoms near the defect, between −5 and +2.8 eV, and isn't a charge transition level. An orbital of both spins that lay wholly on those atoms would count as two states. The defect's charge state counts from the clean site, and is inferred from the count of electrons, the spin and the electrode's gain of Bader electrons, where those agree. Other charge states are given if they were found within 0.7 eV in r²SCAN, or 0.35 in HSE06. The electrode's gain is a tenth to four fifths of the charge, since the oxide's polarisation offsets part of it, and its outer layer can take part. The energy of moving this site's O atom elsewhere is the vacancy's formation energy plus that of the O in its new place, in a separate cell with r²SCAN's structure, so the two don't interact. A negative scavenging energy means that the electrode's interior would take it. An O that is added at the interface often takes another's site and pushes that one along it or into the oxide, so its energy depends on this model's structure.", "the_site_in_the_clean_stack_in_r²SCAN": [{"atom": "O190", "bonds_angstrom": ["Hf 2.03", "Hf 2.05", "Hf 2.15"], "bader_charge": -1.34}], "formation_energy_eV": {"HSE06": 6.55, "LAK": 6.73, "r²SCAN": 6.82}, "inferred_charge_state": {"HSE06": "0", "LAK": "0", "r²SCAN": "0"}, "other_charge_states_found_eV_higher": {"HSE06": {"+1": 0.07}, "LAK": {"+1": 0.09}, "r²SCAN": {"+1": 0.04}}, "scavenging_energies_eV": {"between the electrode's inner atoms": {"HSE06": 6.04, "LAK": 6.07, "r²SCAN": 5.97}}, "moving_its_O_to_the_nearer_interface_eV": {"HSE06": 2.79, "LAK": 2.93, "r²SCAN": 2.84}, "electron_barrier_of_the_clean_interface_eV": {"HSE06": 1.55, "LAK": 1.36, "r²SCAN": 1.21}, "agreement_of_the_functionals": {"formation_energy": "the same sign in all, with a spread of 0.27 eV, or 4% of its mean size"}, "relaxed_structure": {"HSE06": {"bonds_angstrom": {"Hf206": {"O214": 2.03, "O203": 2.11, "O193": 2.16, "O196": 2.16, "O218": 2.18, "O223": 2.32}, "Hf182": {"O166": 2.04, "O178": 2.1, "O195": 2.15, "O168": 2.17, "O198": 2.22, "O173": 2.26}, "Hf186": {"O202": 2.03, "O178": 2.04, "O196": 2.12, "O174": 2.15, "O170": 2.25, "O192": 2.26}}, "distances_across_the_vacancy_angstrom": {"Hf182–Hf186": {"now": 3.3, "clean": 3.33}, "Hf206–Hf186": {"now": 3.33, "clean": 3.4}, "Hf206–Hf182": {"now": 3.79, "clean": 3.9}}, "largest_move_of_a_host_atom_angstrom": {"within 5 Å": 0.1, "beyond": 0.04}, "near_atoms_angstrom": {"Hf206": [0.85, -1.01, 1.44], "Hf182": [0.0, 1.72, -1.04], "Hf186": [-1.74, -1.06, -0.65], "O196": [-0.53, -2.38, 0.49], "O178": [-1.7, 0.67, -1.72], "O203": [2.55, 0.03, 0.78], "O202": [-2.64, -0.01, 0.82], "O166": [0.92, 0.67, -2.54], "O214": [0.9, 0.64, 2.62], "O195": [1.25, 2.62, 0.45], "O170": [-0.38, -1.94, -2.21], "O198": [-1.37, 2.61, 0.45], "O193": [2.1, -2.42, 0.39], "O218": [-0.43, -1.86, 3.0], "Hf180": [0.84, -3.31, -1.09], "O175": [2.27, -1.93, -2.14], "Hf210": [-2.63, 1.7, 1.93], "O168": [-1.21, 3.11, -2.19], "O173": [1.43, 3.11, -2.1], "O192": [-3.18, -2.46, 0.41], "O174": [-3.03, -1.93, -2.14], "O223": [2.27, -1.9, 3.04]}}, "r²SCAN": {"bonds_angstrom": {"Hf206": {"O214": 2.03, "O203": 2.11, "O196": 2.16, "O193": 2.17, "O218": 2.18, "O223": 2.3}, "Hf182": {"O166": 2.04, "O178": 2.11, "O195": 2.14, "O168": 2.17, "O198": 2.21, "O173": 2.26}, "Hf186": {"O202": 2.02, "O178": 2.04, "O196": 2.13, "O174": 2.14, "O170": 2.24, "O192": 2.26}}, "distances_across_the_vacancy_angstrom": {"Hf182–Hf186": {"now": 3.31, "clean": 3.33}, "Hf206–Hf186": {"now": 3.33, "clean": 3.4}, "Hf206–Hf182": {"now": 3.79, "clean": 3.9}}, "largest_move_of_a_host_atom_angstrom": {"within 5 Å": 0.11, "beyond": 0.04}}}, "other_minima_without_the_electronic_search": {"HSE06": [{"eV_higher": 0.07, "spin_in_the_oxide_muB": 1.0}], "r²SCAN": [{"eV_higher": 0.04, "spin_in_the_oxide_muB": 1.0}]}, "electrons": {"HSE06": {"oxide_edges_nearest_the_defect_in_the_clean_stack_eV": {"valence": -4.09, "conduction": 1.59}, "those_edges_as_the_layer_of_defects_shifts_them_eV": {"valence": -4.11, "conduction": 1.57}, "peaks_that_it_adds_in_that_gap": [{"eV": -0.78, "state": "filled", "states_on_the_near_atoms": 1.8, "mostly_on": ["Hf206", "Hf182", "Hf186"]}], "bader_electrons_gained_by_the_electrode": 0.0, "bader_charges": {"Hf206": 2.26, "Hf182": 2.42, "Hf186": 2.37}, "their_changes_from_the_clean_stack": {"Hf206": -0.5, "Hf182": -0.35, "Hf186": -0.4}, "spin_on_the_near_atoms_muB": 0.0, "shift_of_the_oxide's_bands_eV_by_distance_from_that_interface": {"4 Å": -0.01, "8 Å": -0.01, "12 Å": -0.01, "15 Å": -0.01, "17 Å": 0.0}}, "LAK": {"oxide_edges_nearest_the_defect_in_the_clean_stack_eV": {"valence": -3.41, "conduction": 1.39}, "those_edges_as_the_layer_of_defects_shifts_them_eV": {"valence": -3.42, "conduction": 1.39}, "peaks_that_it_adds_in_that_gap": [{"eV": -0.54, "state": "filled", "states_on_the_near_atoms": 1.8, "mostly_on": ["Hf206", "Hf182", "Hf186"]}], "bader_electrons_gained_by_the_electrode": 0.01, "bader_charges": {"Hf206": 2.23, "Hf182": 2.42, "Hf186": 2.39}, "their_changes_from_the_clean_stack": {"Hf206": -0.54, "Hf182": -0.36, "Hf186": -0.39}, "spin_on_the_near_atoms_muB": 0.0, "shift_of_the_oxide's_bands_eV_by_distance_from_that_interface": {"4 Å": 0.0, "8 Å": -0.01, "12 Å": -0.01, "15 Å": 0.0, "17 Å": 0.0}}, "r²SCAN": {"oxide_edges_nearest_the_defect_in_the_clean_stack_eV": {"valence": -3.34, "conduction": 1.24}, "those_edges_as_the_layer_of_defects_shifts_them_eV": {"valence": -3.35, "conduction": 1.23}, "peaks_that_it_adds_in_that_gap": [{"eV": -0.45, "state": "filled", "states_on_the_near_atoms": 1.8, "mostly_on": ["Hf206", "Hf182", "Hf186"]}], "bader_electrons_gained_by_the_electrode": 0.0, "bader_charges": {"Hf206": 2.22, "Hf182": 2.37, "Hf186": 2.35}, "their_changes_from_the_clean_stack": {"Hf206": -0.5, "Hf182": -0.36, "Hf186": -0.38}, "spin_on_the_near_atoms_muB": 0.0, "shift_of_the_oxide's_bands_eV_by_distance_from_that_interface": {"4 Å": 0.0, "8 Å": -0.01, "12 Å": -0.01, "15 Å": 0.0, "17 Å": 0.0}}}, "run_times": ["search of the defect's forms with the learned potential PET-MAD, 3 runs (254 to 256 atoms): 135 to 264 s each on 16 vCPUs (AMD EPYC, Intel Xeon).", "relaxation with r²SCAN, 16 runs (255 to 256 atoms): 154 to 1,318 s each on 16 vCPUs (AMD EPYC, Intel Xeon).", "single point with r²SCAN, 9 runs (254 to 256 atoms): 266 to 2,338 s each on 32 vCPUs (AMD EPYC).", "relaxation with r²SCAN, 4 runs (254 atoms): 779 to 1,225 s each on 32 vCPUs (AMD EPYC).", "relaxations with a learned potential, and not DFT, 3 runs (254 to 256 atoms): 11 to 12 s each on one shared H100.", "single point with HSE06, 2 runs (255 to 256 atoms): 253 to 310 s each on one H100.", "relaxation with HSE06, 5 runs (254 to 255 atoms): 40 to 136 s each on one H200.", "single point with HSE06, 4 runs (254 to 256 atoms): 215 to 325 s each on one H200.", "single point with LAK, 5 runs (254 to 256 atoms): 1,452 to 2,204 s each on 32 vCPUs (AMD EPYC, Intel Xeon).", "survey of an interstitial's places with the learned potential PET-MAD, 2 runs (256 atoms): 97 to 112 s each on 16 vCPUs (Intel Xeon).", "single point with PBEsol, 3 runs (255 to 256 atoms): 464 to 727 s each on 32 vCPUs (AMD EPYC)."]}